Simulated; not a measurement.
{"formula": "MnH10As4O16", "space_group": "P-1", "property": "refractive index and optical absorption", "method": {"name": "r²SCAN+U+rVV10 by independent particles, moved to HSE06's gap, without excitons, local fields, phonons or spin–orbit coupling", "program": "dft", "known_error": "We have no test on magnets, and in our tests on 54 other crystals with direct gaps over 1.2 eV, it missed the refractive index measured below the gap by 3% on average."}, "notes": ["In a magnet one shift for all transitions is crude, and those within an ion's own shell, which colour many such crystals, are missing. Local fields would lower the index and the absorption most for light polarised perpendicular to its chains.", "The onsets share the error of HSE06's gap. In our tests on eight chalcogenides of divalent manganese, HSE06 missed the measured gap by 0.3 eV on average, and was about 1 eV too narrow in the one oxide.", "The remaining notes are on the crystal's structure and ground state.", "In our tests on oxides of divalent Mn or Ni, the gap in r²SCAN with a U was mostly too narrow, by up to 1.8 eV.", "r²SCAN+U+rVV10 can choose the wrong magnetic order, or give one to a crystal that really has none."], "structure": {"cell": {"a": 5.516, "b": 7.324, "c": 8.308, "alpha": 99.27, "beta": 99.06, "gamma": 92.28}, "sites": [["Mn", "1a", 0, 0, 0], ["H", "2i", 0.0028, 0.3597, 0.2497], ["H", "2i", 0.2199, 0.1398, 0.5715], ["H", "2i", 0.3452, 0.3274, 0.956], ["H", "2i", 0.3842, 0.9038, 0.2682], ["H", "2i", 0.4084, 0.415, 0.3629], ["As", "2i", 0.0384, 0.3289, 0.7434], ["As", "2i", 0.4244, 0.8288, 0.7722], ["O", "2i", 0.0963, 0.2309, 0.5522], ["O", "2i", 0.14, 0.8172, 0.8143], ["O", "2i", 0.1149, 0.4811, 0.2895], ["O", "2i", 0.1252, 0.8176, 0.177], ["O", "2i", 0.3089, 0.4097, 0.8705], ["O", "2i", 0.347, 0.1655, 0.0697], ["O", "2i", 0.4368, 0.6466, 0.6155], ["O", "2i", 0.4517, 0.0259, 0.6849]], "relaxed_in": "r²SCAN+U+rVV10 (U = 1.7 eV on Mn)", "starting_structure": "a calculated one from the Open Quantum Materials Database"}, "values": {"refractive_index_at_long_wavelengths": 1.64, "electronic_permittivity": 2.69, "refractive_index_at_589_nm": 1.66, "refractive_index_at_589_nm_by_polarisation": {"at 43° from c": 1.62, "at 30° from b": 1.66, "at 33° from a": 1.69}, "birefringence_at_long_wavelengths": 0.076, "birefringence_at_589_nm": 0.079, "abbe_number": 52, "onset_of_direct_absorption_at_1_per_μm_eV": 4.98, "onset_above_band_gap_eV": 1.14, "onset_of_direct_absorption_at_10_per_μm_eV": 6.84, "direct_absorption_at_589_nm_per_μm": 0, "efficiency_of_an_ideal_solar_cell_0.5_μm_thick_by_direct_absorption_percent": 0.0}, "ground_state": {"method": "r²SCAN+U+rVV10", "program": "dft", "energy_above_hull_meV_per_atom": 18, "magnetic_order": "antiferromagnetic"}, "notes_on_the_results": {"notes": ["Every transition is moved up by 1.14 eV, which makes the least direct gap 3.87 eV, as in HSE06. The band gap in HSE06 is 3.84 eV, and without phonons nothing is absorbed between the two.", "The transition across r²SCAN+U+rVV10's least direct gap is forbidden or nearly so: its Kane energy 2|p|²/m is under 0.01 eV. The first transition at that point whose mean Kane energy is 1 eV or more lies 2.56 eV higher.", "Direct absorption that is under 1 per μm, but can still matter in a thick piece, begins at the least direct gap of 3.87 eV.", "Some polarisation reaches 1 per μm at 4.89 eV, and at 5.09 eV all of them do, a spread of 0.20 eV. The first polarisation lies at 48° from c and the last at 45° from c, 87° apart.", "Up to 11 eV, the mean ε₂, smoothed by 0.1 eV, has peaks of 0.41 at 5.9 eV and 2.1 at 9.0 eV."]}, "run_times": {"this_property": ["HSE06 single point with band energies (62 atoms, 12 k-points, bands at 7 k-points, spin-polarised): 79 s on 32 vCPUs (Intel Xeon).", "r²SCAN+U+rVV10 single point with independent-particle optics (62 atoms, 72 k-points, 346 bands, k·p interpolation between the k-points, spin-polarised): 3.4 min on 16 vCPUs (AMD EPYC).", "r²SCAN+U+rVV10 single point with independent-particle optics (62 atoms, 72 k-points, 1 k-point for the optics, 98 empty bands, spin-polarised): 3.6 min on 16 vCPUs (Intel Xeon).", "Together these used 2.6 vCPU-hours."]}}